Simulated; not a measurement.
{"formula": "GeSi3", "space_group": "P-4m2", "property": "a dopant's or impurity's charge states, levels and formation energy", "of": {"defect": "Cd on Si's site", "site": ["Si", "2g", 0, 0.5, 0.2549]}, "series": ["Guests on Si's site in GeSi3 (P-4m2)", "Cd on Si's site in different crystals"], "results": {"r²SCAN": {"method": {"name": "r²SCAN supercell at one k-point, searched from several starting structures in PBEsol, corrected for its size, and set against HSE06's band edges, with the energies of the states that are stable or nearly so from a larger supercell of 96 atoms at four k-points", "program": "VASP 6.6.1 for the supercells and the alignment of the band edges, and our DFT code for the host's permittivities, gap in HSE06 and competing phases, with our own scripts for the search, the relaxations and the size correction", "known_error": "As it's run here, against 16 measured levels of s and p elements on a site (12 in Si or Ge), this method was 0.09 eV off on average, or 7% of the gap (34% at worst), where guessing mid-gap is 31% off. That passed our mark. It gave no value for 2 more. For impurities of all sorts it missed our pass mark in Ge, since it lacked over a fifth of the levels and it often mistook the change from one guest to another: 29 levels were 24% of the gap off on average, and mostly too high. The tests of the method as it's run here weren't blind: the calculation, and our rules for which values count, were refined after results on those cases had been seen, though nothing was fitted to them. Formation energies were checked only for 8 interstitial 3d metals in Si, and were 0.43 eV (16%) from measured ones on average, and mostly too low.", "formation_energies": "They are VASP's, all shifted by under 0.01 eV, which is our DFT code's difference from it on single points at a charge of −1, each with its own elements. That is because VASP's PAW files here are lighter."}, "values": {"host_band_gap_in_HSE06_eV": 0.92, "stable_charges": [0, -1, -2], "further_charges_may_be_stable": true, "transition_levels": [{"charges": "0/-1", "above_valence_band_eV": null, "below_conduction_band_eV": null}, {"charges": "-1/-2", "above_valence_band_eV": 0.82, "below_conduction_band_eV": 0.1}], "formation_energy_with_fermi_level_at_valence_band_top_eV": {"0": null, "-1": 2.76, "-2": 3.58}, "formation_energy_with_fermi_level_in_mid_gap_eV": 2.3, "growth_for_these_energies": {"favours_the_defect": "most", "chemical_potentials_from_elements_at_0_K_eV": {"Cd": 0.0, "Si": 0.0}, "in_equilibrium_with": ["the phases into which the crystal would decompose, in its place", "elemental Cd", "elemental Si"]}, "unpaired_electrons": {"-1": 1, "-2": 0}}, "bader_charges": {"method": "Bader's partition of r²SCAN's density in our DFT code, on VASP's structures and spins, in units of e. They are usually much smaller than formal charges.", "doubt": "For this defect, or for many in silicon, our DFT code warned of the partition, or left some electrons in basins without a nucleus. So all these charges may be far off.", "by_the_cell's_charge": {"−1": {"guest": 0.07, "atom_that_it_replaces": 0.17, "nearest_neighbours": [{"element": "Ge", "count": 2, "mean_charge": -0.37, "in_the_perfect_crystal": -0.38}, {"element": "Si", "count": 2, "mean_charge": 0.18, "in_the_perfect_crystal": 0.05}]}, "−2": {"guest": 0.06, "atom_that_it_replaces": 0.17, "nearest_neighbours": [{"element": "Ge", "count": 2, "mean_charge": -0.38, "in_the_perfect_crystal": -0.38}, {"element": "Si", "count": 2, "mean_charge": 0.25, "in_the_perfect_crystal": 0.05}]}}}, "second_code": {"method": "Our DFT code repeated the stable states in r²SCAN as single points on VASP's structures and spins, with its own PAW files and its own energies of the elements. It then searched each for a lower electronic state, with the spin free and the atoms held. The structures, the band edges, any change in a larger supercell and any hydrogen-like estimate are taken from the first calculation, so those aren't checked.", "levels_above_valence_band": {"(−1/−2)": {"VASP_eV": 0.82, "dft_eV": 0.8, "difference_as_percent_of_the_gap": -1.9}}, "formation_energy_from_the_elements_in_mid_gap": {"VASP_eV": 2.3, "dft_eV": 2.3, "difference_as_percent": 0.0}, "search_by_charge": {"−1": "It found no state more than 0.05 eV lower.", "−2": "It found no state more than 0.05 eV lower."}}, "g0w0": {"method": "Our DFT code ran G₀W₀ from r²SCAN, without spin–orbit coupling, on the host's own cell, with a k-mesh of 4×4×3, and on the defect's closed shells, with the supercell's 48 sites and one k-point. A closed shell's quasiparticle gives the level with the atoms held, and our own code corrects that for the cell's size, taking its charge as a point. VASP's energy of the relaxation that follows is added where an electron leaves, and subtracted where one arrives. A level that takes several electrons at once is the mean of its steps. These levels weren't converged in the cell's size or checked against measurements, and a d or f level can depend strongly on the functional from which G₀W₀ starts.", "host's_gap_eV": 1.05, "levels": {"(−1/−2)": {"r²SCAN's_level_as_percent_of_HSE06's_gap": 89, "G₀W₀'s_level_above_its_valence_band_eV": 0.84, "as_percent_of_its_gap": 80, "steps": [{"from_charge": -2, "to_charge": -1, "G₀W₀'s_level_with_the_atoms_held_eV": 0.99, "r²SCAN's_relaxation_energy_eV": 0.1, "change_in_a_larger_supercell_eV": -0.25}]}}}}, "HSE06": {"method": {"name": "HSE06 supercell at one k-point, with the atoms relaxed from where r²SCAN left them after a search in PBEsol, and corrected for its size, with r²SCAN's changes of energy in a larger supercell of 96 atoms at four k-points", "program": "Our DFT code, after the semilocal runs in VASP 6.6.1, with our own scripts for the search, the relaxations and the size correction", "known_error": "As it's run here, against 18 measured levels of s and p elements on a site (13 in Si or Ge), this method was 0.08 eV off on average, or 9% of the gap (36% at worst), and mostly too high, where guessing mid-gap is 32% off. That passed our mark. For impurities of all sorts it missed our pass mark in Ge, since it lacked over a fifth of the levels and it often mistook the change from one guest to another: 30 levels were 24% of the gap off on average, and mostly too high. The tests of the method as it's run here weren't blind: the calculation, and our rules for which values count, were refined after results on those cases had been seen, though nothing was fitted to them."}, "values": {"host_band_gap_eV": 0.91, "stable_charges": [0, -1, -2], "further_charges_may_be_stable": true, "transition_levels": [{"charges": "0/-1", "above_valence_band_eV": 0.38, "below_conduction_band_eV": 0.53, "doubt": "Its hole may be widely spread, which in so small a cell makes it too deep"}, {"charges": "-1/-2", "above_valence_band_eV": 0.74, "below_conduction_band_eV": 0.18}]}}, "DD-RSH-CAM": {"method": {"name": "DD-RSH-CAM supercell at one k-point, with the atoms relaxed from where r²SCAN left them after a search in PBEsol, and corrected for its size, with r²SCAN's changes of energy in a larger supercell of 96 atoms at four k-points", "program": "Our DFT code, after the semilocal runs in VASP 6.6.1, with our own scripts for the search, the relaxations and the size correction", "known_error": "As it's run here, against 16 measured levels of s and p elements on a site (13 in Si or Ge), this method was 0.10 eV off on average, or 10% of the gap (42% at worst), and mostly too high, where guessing mid-gap is 31% off. That passed our mark. It gave no value for 2 more. For impurities of all sorts it missed our pass mark in Ge, since it lacked over a fifth of the levels and it often mistook the change from one guest to another: 30 levels were 23% of the gap off on average, and mostly too high. The tests of the method as it's run here weren't blind: the calculation, and our rules for which values count, were refined after results on those cases had been seen, though nothing was fitted to them."}, "values": {"host_band_gap_eV": 0.86, "stable_charges": [0, -1, -2], "further_charges_may_be_stable": true, "transition_levels": [{"charges": "0/-1", "above_valence_band_eV": 0.42, "below_conduction_band_eV": 0.45, "doubt": "Its hole may be widely spread, which in so small a cell makes it too deep"}, {"charges": "-1/-2", "above_valence_band_eV": 0.76, "below_conduction_band_eV": 0.1}]}}}, "formation_energy_from_the_elements_in_mid_gap": {"about": "The guest comes from its element at 0 K, and any atom that it replaces returns to its own, so no compound limits their chemical potentials. The Fermi level is in the middle of HSE06's gap, and each method has its own lowest charge there. The elements have r²SCAN's structures and magnetic orders in each method, but for weak moments and moves worth under 0.05 eV, and any change that r²SCAN found in a larger supercell is added in each. Unless it's noted otherwise, the r²SCAN and rev-vdW-DF2 values are VASP's, shifted by our DFT code's difference from it on single points in r²SCAN. The HSE06 value comes from the same code and supercells as its levels, with no dispersion forces. The rev-vdW-DF2 value comes from single points in VASP on r²SCAN's structures and spins, at each charge within 0.5 eV of the lowest in r²SCAN. HSE06's and rev-vdW-DF2's formation energies haven't been checked against measurements.", "r²SCAN": {"program": "VASP, shifted towards our DFT code", "charge": -1, "energy_eV": 2.3}, "HSE06": {"program": "our DFT code", "charge": -1, "energy_eV": 2.48, "by_charge_with_fermi_level_at_valence_band_top_eV": {"0": 2.55, "−1": 2.93, "−2": 3.67}}, "rev-vdW-DF2": {"program": "VASP, shifted towards our DFT code", "charge": -1, "energy_eV": 2.19}, "agreement": {"on_the_sign": "they agree", "spread_eV": 0.29, "spread_as_percent_of_the_mean_size": 12}}, "explaining_quantities": {"about": "These are for the first supercell, and the charges that came out stable, except those whose energy is only an estimate. Each functional relaxes from the last one's structure, and stops once it's predicted to gain under 8 meV more (16 in r²SCAN, after its first step), so distances may be a few hundredths of an Å off its own minimum, or still the last one's. One k-point can split bonds that should be equal, by as much as 6% for a soft centre in a narrow gap, and so a splitting of that size doesn't show a real distortion. A guest's move off its site may be false too. Orbitals are Kohn–Sham ones at the supercell's one k-point, which misses the band edges, and count from that functional's own valence-band top with no correction for the cell's charge, so they aren't transition levels. The nearest atoms needn't all be bonded.", "host_band_edges_on_r²SCAN's_structure_with_the_mean_potentials_aligned": {"r²SCAN": {"valence_band_top_eV": 0.0, "conduction_band_bottom_eV": 0.57}, "HSE06": {"valence_band_top_eV": -0.23, "conduction_band_bottom_eV": 0.69}}, "host_static_permittivity_in_r²SCAN_principal_values": [12.4, 12.4, 12.4], "r²SCAN": {"moments_and_shares": "within VASP's atomic spheres", "nearest_atoms_of_the_replaced_atom_Å": {"Si": [2.36, 2.36], "Ge": [2.39, 2.39]}, "by_charge": {"-1": {"no_atom_moved_in_this_functional": true, "nearest_atoms_Å": {"Si": [2.46, 2.47], "Ge": [2.56, 2.57]}, "guest_off_its_site_Å": 0.09, "largest_move_of_a_host_atom_Å": 0.16, "the_cell's_moment_μB": 1, "moment_on_the_guest_μB": 0.05, "highest_filled_orbital": {"eV": 0.24, "percent_on_the_guest": 9}, "lowest_empty_orbital": {"eV": 0.55, "percent_on_the_guest": 11}}, "-2": {"no_atom_moved_in_this_functional": true, "nearest_atoms_Å": {"Si": [2.47, 2.47], "Ge": [2.51, 2.51]}, "guest_off_its_site_Å": 0.07, "largest_move_of_a_host_atom_Å": 0.15, "the_cell's_moment_μB": 0, "highest_filled_orbital": {"eV": 0.42, "percent_on_the_guest": 11}, "lowest_empty_orbital": {"eV": 1.22, "percent_on_the_guest": 1}}}}, "HSE06": {"moments_and_shares": "Hirshfeld's and Voronoi's, in our DFT code", "nearest_atoms_of_the_replaced_atom_Å": {"Si": [2.36, 2.36], "Ge": [2.39, 2.39]}, "by_charge": {"+1": {"is_settled": false, "nearest_atoms_Å": {"Si": [2.48, 2.53], "Ge": [2.68, 2.68]}, "guest_off_its_site_Å": 0.12, "largest_move_of_a_host_atom_Å": 0.23, "the_cell's_moment_μB": 1, "moment_on_the_guest_μB": 0.15, "highest_filled_orbital": {"eV": -0.21, "percent_on_the_guest": 11}, "lowest_empty_orbital": {"percent_on_the_guest": 12}}, "0": {"nearest_atoms_Å": {"Si": [2.48, 2.48], "Ge": [2.64, 2.65]}, "guest_off_its_site_Å": 0.12, "largest_move_of_a_host_atom_Å": 0.23, "the_cell's_moment_μB": 0, "highest_filled_orbital": {"eV": -0.12, "percent_on_the_guest": 12}, "lowest_empty_orbital": {"eV": 0.71, "percent_on_the_guest": 9}}, "-1": {"nearest_atoms_Å": {"Si": [2.48, 2.48], "Ge": [2.59, 2.59]}, "guest_off_its_site_Å": 0.09, "largest_move_of_a_host_atom_Å": 0.17, "the_cell's_moment_μB": 1, "moment_on_the_guest_μB": 0.12, "highest_filled_orbital": {"eV": 0.25, "percent_on_the_guest": 8}, "lowest_empty_orbital": {"eV": 0.89, "percent_on_the_guest": 11}}, "-2": {"nearest_atoms_Å": {"Si": [2.48, 2.48], "Ge": [2.53, 2.53]}, "guest_off_its_site_Å": 0.06, "largest_move_of_a_host_atom_Å": 0.16, "the_cell's_moment_μB": 0, "highest_filled_orbital": {"eV": 0.41, "percent_on_the_guest": 10}, "lowest_empty_orbital": {"eV": 1.59, "percent_on_the_guest": 1}}}}, "DD-RSH-CAM": {"moments_and_shares": "Hirshfeld's and Voronoi's, in our DFT code", "nearest_atoms_of_the_replaced_atom_Å": {"Si": [2.36, 2.36], "Ge": [2.39, 2.39]}, "by_charge": {"+1": {"is_settled": false, "nearest_atoms_Å": {"Si": [2.5, 2.54], "Ge": [2.69, 2.69]}, "guest_off_its_site_Å": 0.12, "largest_move_of_a_host_atom_Å": 0.24, "the_cell's_moment_μB": 1, "moment_on_the_guest_μB": 0.14, "highest_filled_orbital": {"eV": -0.2, "percent_on_the_guest": 11}, "lowest_empty_orbital": {"eV": 0.34, "percent_on_the_guest": 11}}, "0": {"nearest_atoms_Å": {"Si": [2.49, 2.49], "Ge": [2.65, 2.66]}, "guest_off_its_site_Å": 0.11, "largest_move_of_a_host_atom_Å": 0.24, "the_cell's_moment_μB": 0, "highest_filled_orbital": {"eV": -0.11, "percent_on_the_guest": 11}, "lowest_empty_orbital": {"eV": 0.75, "percent_on_the_guest": 9}}, "-1": {"nearest_atoms_Å": {"Si": [2.49, 2.49]}, "guest_off_its_site_Å": 0.09, "largest_move_of_a_host_atom_Å": 0.18, "the_cell's_moment_μB": 1, "moment_on_the_guest_μB": 0.11, "highest_filled_orbital": {"eV": 0.27, "percent_on_the_guest": 8}, "lowest_empty_orbital": {"eV": 0.92, "percent_on_the_guest": 10}}, "-2": {"nearest_atoms_Å": {"Si": [2.49, 2.5], "Ge": [2.54, 2.54]}, "guest_off_its_site_Å": 0.06, "largest_move_of_a_host_atom_Å": 0.17, "the_cell's_moment_μB": 0, "highest_filled_orbital": {"eV": 0.43, "percent_on_the_guest": 10}, "lowest_empty_orbital": {"eV": 1.5, "percent_on_the_guest": 1}}}}}, "structure": {"host": {"relaxed_in": "r²SCAN", "relaxed_by": "our DFT code", "cell": {"a": 3.886, "c": 5.493}, "sites": [["Ge", "1a", 0, 0, 0], ["Si", "1c", 0.5, 0.5, 0.5], ["Si", "2g", 0, 0.5, 0.2549]], "starting_structure": "an ordered model of a disordered alloy, made by putting other elements into a structure from the Materials Project or the Crystallography Open Database and relaxing it with the learned potential PET-OMat"}, "defect_in_r²SCAN": {"supercell_vectors_Å": [[-3.886, -7.771, -5.493], [3.886, -7.771, 5.493], [-7.771, 3.886, 5.493]], "the_16_nearest_atoms_from_the_guest_by_charge_Å": {"-1": [["Si", 2.06, 0.03, 1.35], ["Si", -2.08, -0.01, 1.33], ["Ge", 0.0, 1.98, -1.62], ["Ge", -0.01, -1.98, -1.63], ["Si", 0.03, -3.81, -0.1], ["Si", -1.98, -1.94, 2.62], ["Si", 2.0, -1.92, 2.63], ["Si", -2.0, 1.93, 2.62], ["Si", -0.02, 3.82, -0.11], ["Si", 1.99, 1.96, 2.64], ["Si", 3.92, 0.02, -0.03], ["Si", -3.93, -0.02, -0.09], ["Si", 1.96, -1.97, -2.93], ["Si", 1.96, 1.97, -2.94], ["Si", -1.96, 1.97, -2.95], ["Si", -1.97, -1.99, -2.95]], "-2": [["Si", 2.05, 0.02, 1.37], ["Si", -2.06, -0.02, 1.35], ["Ge", 0.0, 1.98, -1.54], ["Ge", -0.01, -1.98, -1.55], ["Si", -1.99, 1.93, 2.64], ["Si", -1.97, -1.95, 2.64], ["Si", 2.01, -1.93, 2.64], ["Si", 0.05, -3.86, -0.11], ["Si", -0.01, 3.86, -0.12], ["Si", 2.02, 1.95, 2.65], ["Si", -3.91, -0.03, -0.07], ["Si", 3.92, 0.02, 0.0], ["Si", -1.92, 1.98, -2.91], ["Si", 1.95, -1.98, -2.89], ["Si", 1.95, 1.97, -2.9], ["Si", -1.93, -2.02, -2.92]]}}}, "notes": {"on all the methods": ["Charges from +2 to −2 were calculated, in a supercell of 48 atoms whose images lie 10.3 Å apart. There, at one mean-value k-point, away from Γ, VASP relaxed 59 defect structures with PBEsol, and then, with r²SCAN, the best at each charge that the defect held. A relaxation stops, often at its first step in the second functional, once it is predicted to gain under 4 meV more in the first or 8 meV in the second (16 after its first step), and that gain is counted. One that runs out of steps may have up to 50 meV left. The size correction (after Kumagai and Oba) uses a static permittivity of 12.4. Of the structures in PBEsol, 24 began from random distortions on the reported site, at charges of +1, 0, −1 and −2. Where PBEsol left other forms near the best there, the lowest few were relaxed in r²SCAN too. That stage found no clearly lower state that is counted. Each of two sites of Si had its own search through the charges. The numbers here are for the site Si2, on which the defect costs least in r²SCAN, to within 0.05 eV, at a charge of 0.", "That near the conduction-band bottom, and at so high a charge, (−1/−2) may not lie in the gap at all, given the error of the correction for the cell's size.", "The levels on the other site are only for information, and are from r²SCAN's energies in the first supercell, counted from HSE06's valence-band top. On Si1 it costs 0.33 eV more in mid-gap, and has (0/−1) at 0.44 eV.", "Only the nearest neighbours are listed, so longer bonds may be left out.", "An element's sites are numbered in the order in which the structure lists them.", "Every value leaves out spin–orbit coupling, which in r²SCAN narrows the host's gap by 0.04 eV (7%).", "The host was relaxed with its symmetry kept. On a coarser k-mesh that both codes took, VASP's gap with the supercell's PAW files differs from our DFT code's in HSE06 by +0.010 eV (+1.1%), and in DD-RSH-CAM by +0.031 eV (+3.5%).", "DD-RSH-CAM's share of exact exchange comes from the electronic permittivity in r²SCAN, and wasn't made self-consistent. Fitted to the screening in the random-phase approximation on r²SCAN's bands, its inverse range is 1.23 Å⁻¹.", "The search can still miss a lower structure. In 91 settled defects of a random sample, twelve further random starting structures at each charge that they held lowered the least energy at some Fermi level by over 0.1 eV in 11, in r²SCAN's first supercell. The median of those falls was 0.4 eV (17% of the gap), and the largest 1.9 eV. Counting unstable charges too, 27 of 424 states fell by over 0.1 eV. This record's values include no such further random structures.", "To scale any error here, 0.1 eV is 11% of this crystal's gap in HSE06. The tests and other runs of ours that the methods' notes cite mostly used earlier builds of the programs."], "on r²SCAN": ["Aligned by the mean electrostatic potential, HSE06's valence-band top lies 0.23 eV below r²SCAN's, and its conduction-band bottom 0.12 eV above r²SCAN's, whose gap is 0.57 eV with the supercell's settings. Unless it is said below, a deep level stays put while those edges move, so its depth changes by that edge's shift.", "With r²SCAN, VASP also relaxed the states that are stable or nearly so in a larger supercell, of 96 atoms whose images lie 13.5 Å apart, and corrected them likewise. That changed their energies by +0.28 eV at +1, +0.40 eV at 0, +0.21 eV at −1 and −0.04 eV at −2. In that cell they and the perfect crystal were last relaxed with four k-points in place of one, which by itself changed their energies by up to 0.06 eV, except that a state with a trapped or a widely spread carrier kept one, and takes that change from a state without it. The results include those changes, while the structures are the first cell's. Any other charge takes the change of the nearest one that was repeated. Counting from the valence-band top, the first cell alone gave (0/−1) at 0.19 eV. A still larger cell might move (−1/−2) and the formation energy by up to as much again, either way.", "The level (0/−1) isn't given: a further hole may well be held like the one before it, but this method can't show how deeply. It isn't known whether the defect can turn positive.", "At a charge of −2, it has 2 Si at 2.47 Å and 2 Ge at 2.51 Å, where Si had 2 Si at 2.36 Å and 2 Ge at 2.39 Å. At a charge of −1, with one unpaired electron and 53% of the atoms' spin on two Ge and one Cd, it has 2 Si at 2.47 Å and 2 Ge at 2.56 Å, where Si had 2 Si at 2.36 Å and 2 Ge at 2.39 Å.", "These energies put the crystal 8 meV per atom above its competing phases of other formulas, which is within the functional's error, so it is taken as level with them, which narrows the chemical potentials' range or fixes them.", "These further numbers aren't settled. By r²SCAN's own states, at +2, +1, 0, −1 and −2, (0/−1) lies 0.00 eV inside the valence band. A carrier in a wide orbital is counted from its band edge there, and moves with it from r²SCAN to HSE06. The energy of so spread a hole depends on the cell. At its one k-point, the perfect crystal's highest filled level lies 0.22 eV below the valence-band top.", "These numbers aren't settled, and are only for information. With the Fermi level at the valence-band top, the formation energy came out at 3.33 eV at a charge of +2, 2.83 eV at +1 and 2.73 eV or less at 0. A bound isn't a run's energy, but that of the next charge with a weakly bound carrier added.", "The level (−1/−2) lies inside r²SCAN's own conduction band, and would leave the gap if it moved with that edge to HSE06's.", "The chemical potentials rest on energies at 0 K in r²SCAN, by our DFT code, of the elements, the host and any competing phases, each relaxed within its symmetry and searched for lower magnetic states in small cells. Those phases were picked from lists of known and predicted crystals by earlier calculations and learned potentials' estimates, so one may have been missed. Unmeasured cells that seem to be only the host with a little of the guest weren't counted."], "on HSE06": ["Our DFT code then relaxed the perfect cell and six of the defect's structures in HSE06, on the same lattice. The perfect cell's atoms hardly moved. The valence-band top and the gap of 0.91 eV are HSE06's by our DFT code for the crystal's own cell, whose atoms were relaxed likewise, but on a k-mesh and with its symmetry kept. That narrowed the gap by 0.01 eV.", "A carrier is widely spread in the hybrid. In so small a cell such a hole's exchange with itself and the size correction tend to make its level too deep, and it may really be shallow. The levels beside a charge of +1 aren't settled.", "A charge of +1 isn't counted, since its last carriers are probably the band's own, which only so small a cell holds near the defect.", "At each structure's end our DFT code searched for a lower electronic state, with the net spin free. The atoms were held in that search, so it can miss a state that is lower only once they have moved. For the states that count it found none more than 0.03 eV lower.", "With r²SCAN, VASP also relaxed the states that are stable or nearly so in a larger supercell, of 96 atoms whose images lie 13.5 Å apart, and corrected them likewise. That changed their energies by +0.28 eV at +1, +0.40 eV at 0, +0.21 eV at −1 and −0.04 eV at −2. In that cell they and the perfect crystal were last relaxed with four k-points in place of one, which by itself changed their energies by up to 0.06 eV, except that a state with a trapped or a widely spread carrier kept one, and takes that change from a state without it. HSE06 wasn't run in that cell, and its energies at those charges are given the same changes. A still larger cell might move a level by up to as much again, either way. Any other charge takes the change of the nearest one that was repeated.", "As the Fermi level rises through the gap, the defect's charge seems to go from +1 to 0, then −1, then −2. (+1/0) isn't settled, and came out 0.08 eV above the valence-band top and 0.83 eV below the conduction-band bottom. (0/−1) lies 0.38 eV above the valence-band top and 0.53 eV below the conduction-band bottom. (−1/−2) lies 0.74 eV above the valence-band top and 0.18 eV below the conduction-band bottom.", "Counting from the valence-band top, the study from r²SCAN's energies, in HSE06's gap of 0.92 eV on r²SCAN's structure, has (0/−1) not settled; (−1/−2) at 0.82 eV.", "At a charge of −2, it has 2 Si at 2.48 Å and 2 Ge at 2.53 Å, where Si had 2 Si at 2.36 Å and 2 Ge at 2.39 Å. At a charge of −1, with one unpaired electron and 48% of the atoms' spin on two Ge and one Cd, it has 2 Si at 2.48 Å and 2 Ge at 2.59 Å, where Si had 2 Si at 2.36 Å and 2 Ge at 2.39 Å. At a charge of 0, it has 2 Si at 2.48 Å and 2 Ge at 2.64 Å, where Si had 2 Si at 2.36 Å and 2 Ge at 2.39 Å. At a charge of +1, with one unpaired electron and 50% of the atoms' spin on one Si, one Cd and two Ge, it has 2 Si at 2.48 to 2.53 Å and 2 Ge at 2.68 Å, where Si had 2 Si at 2.36 Å and 2 Ge at 2.39 Å.", "The defect's own relaxation in HSE06 gained 0.04 eV at +2, 0.03 eV at +1, 0.02 eV at 0, 0.01 eV at −1 and 0.01 eV at −2. At a charge of +1 a carrier has a wide orbital, which in so small a cell gains up to 0.13 eV too much by exchange with itself, so it may be bound that much less.", "The following capture's numbers are only for information, and aren't settled, since a carrier has a wide orbital, which so small a cell confines. At a charge of 0 the defect can capture an electron from the conduction-band bottom, which frees 0.53 eV. The atoms then move, by 1.0 amu^½ Å in mass-weighted distance, and give 0.10 eV to phonons, so the emission peaks at 0.43 eV. By the forces that set off that motion, the phonons' mean energy is 39 meV, and so the Huang–Rhys factor is 2.6. That makes the band 0.15 eV wide at half its height in the cold, and 0.19 eV at 300 K. The two states' parabolas cross 0.46 eV up, which is the classical barrier to capture without light. Any error in HSE06's gap passes into these energies."], "on DD-RSH-CAM": ["Our DFT code then relaxed the perfect cell and six of the defect's structures in DD-RSH-CAM, on the same lattice. The perfect cell's atoms hardly moved. The valence-band top and the gap of 0.86 eV are DD-RSH-CAM's by our DFT code for the crystal's own cell, whose atoms were relaxed likewise, but on a k-mesh and with its symmetry kept. That narrowed the gap by 0.03 eV. DD-RSH-CAM's share of exact exchange falls from 100% at short range to 8% at long range, which is the inverse of the crystal's electronic permittivity, and is half way between at 0.4 Å.", "A carrier that is widely spread in r²SCAN isn't shown to be localised in the hybrid. In so small a cell such a hole's exchange with itself and the size correction tend to make its level too deep, and it may really be shallow.", "A charge of +1 isn't counted, since its last carriers may belong to the host, and stay near the defect only in so small a cell. But it may be a real state of the defect.", "At each structure's end our DFT code searched for a lower electronic state, with the net spin free. The atoms were held in that search, so it can miss a state that is lower only once they have moved. For the states that count it found none more than 0.03 eV lower.", "With r²SCAN, VASP also relaxed the states that are stable or nearly so in a larger supercell, of 96 atoms whose images lie 13.5 Å apart, and corrected them likewise. That changed their energies by +0.28 eV at +1, +0.40 eV at 0, +0.21 eV at −1 and −0.04 eV at −2. In that cell they and the perfect crystal were last relaxed with four k-points in place of one, which by itself changed their energies by up to 0.06 eV, except that a state with a trapped or a widely spread carrier kept one, and takes that change from a state without it. DD-RSH-CAM wasn't run in that cell, and its energies at those charges are given the same changes. A still larger cell might move a level by up to as much again, either way. Any other charge takes the change of the nearest one that was repeated.", "As the Fermi level rises through the gap, the defect's charge seems to go from +1 to 0, then −1, then −2. (+1/0) isn't settled, and came out 0.10 eV above the valence-band top and 0.76 eV below the conduction-band bottom. (0/−1) lies 0.42 eV above the valence-band top and 0.45 eV below the conduction-band bottom. (−1/−2) lies 0.76 eV above the valence-band top and 0.10 eV below the conduction-band bottom.", "Counting from the valence-band top, the study from r²SCAN's energies, in HSE06's gap of 0.9 eV, has (0/−1) not settled; (−1/−2) at 0.82 eV. That puts (−1/−2) 0.10 eV below HSE06's conduction-band bottom.", "At a charge of −2, it has 2 Si at 2.49 Å and 2 Ge at 2.54 Å, where Si had 2 Si at 2.36 Å and 2 Ge at 2.39 Å. At a charge of −1, with one unpaired electron and 47% of the atoms' spin on two Ge and one Cd, it has 2 Si at 2.49 Å and 2 Ge at 2.60 Å, where Si had 2 Si at 2.36 Å and 2 Ge at 2.39 Å. At a charge of 0, it has 2 Si at 2.49 Å and 2 Ge at 2.65 Å, where Si had 2 Si at 2.36 Å and 2 Ge at 2.39 Å. At a charge of +1, with one unpaired electron and 48% of the atoms' spin on one Si, one Cd and two Ge, it has 2 Si at 2.50 to 2.54 Å and 2 Ge at 2.69 Å, where Si had 2 Si at 2.36 Å and 2 Ge at 2.39 Å.", "The defect's own relaxation in DD-RSH-CAM gained 0.05 eV at +2, 0.03 eV at +1, 0.02 eV at 0, 0.02 eV at −1 and 0.01 eV at −2.", "The following capture's numbers are only for information, and aren't settled, since a carrier has a wide orbital, which so small a cell confines. At a charge of 0 the defect can capture an electron from the conduction-band bottom, which frees 0.45 eV. The atoms then move, by 1.0 amu^½ Å in mass-weighted distance, and give 0.10 eV to phonons, so the emission peaks at 0.35 eV. By the forces that set off that motion, the phonons' mean energy is 39 meV, and so the Huang–Rhys factor is 2.4. That makes the band 0.14 eV wide at half its height in the cold, and 0.18 eV at 300 K. The two states' parabolas cross 0.32 eV up, which is the classical barrier to capture without light. Any error in DD-RSH-CAM's gap passes into these energies."]}, "run_times": ["HSE06 single point, with a search for lower states, in our DFT code, 2 runs (48 atoms): 65 to 75 s each on 8 vCPUs (AMD EPYC).", "HSE06 relaxation, with a search for lower states, in our DFT code, 7 runs (48 atoms): 29 to 673 s each on 8 vCPUs (AMD EPYC, Intel Xeon).", "HSE06 band edges of the host in our DFT code (4 atoms): 4 s on 16 vCPUs (AMD EPYC).", "HSE06 relaxation of the host's own cell in our DFT code (4 atoms): 11 s on 8 vCPUs (Intel Xeon).", "HSE06 band edges of the host in our DFT code (4 atoms): 14 s on 8 vCPUs (Intel Xeon).", "DD-RSH-CAM single point, with a search for lower states, in our DFT code, 2 runs (48 atoms): 68 to 182 s each on 8 vCPUs (AMD EPYC, Intel Xeon).", "DD-RSH-CAM relaxation, with a search for lower states, in our DFT code, 7 runs (48 atoms): 33 to 824 s each on 8 vCPUs (AMD EPYC, Intel Xeon).", "DD-RSH-CAM band edges of the host in our DFT code (4 atoms): 4 s on 16 vCPUs (AMD EPYC).", "DD-RSH-CAM relaxation of the host's own cell in our DFT code (4 atoms): 11 s on 8 vCPUs (AMD EPYC).", "DD-RSH-CAM band edges of the host in our DFT code (4 atoms): 12 s on 8 vCPUs (Intel Xeon).", "HSE06 single point of a reference in our DFT code, 2 runs (2 atoms): 7 to 17 s each on 8 vCPUs (AMD EPYC).", "r²SCAN single point, with a search for lower states, in our DFT code, 3 runs (48 atoms): 23 to 50 s each on 8 vCPUs (AMD EPYC, Intel Xeon).", "r²SCAN single point of a reference in our DFT code, 2 runs (2 atoms): 2 to 5 s each on 8 vCPUs (AMD EPYC).", "G₀W₀ of the host in our DFT code (4 atoms): 16 s on 16 vCPUs (Intel Xeon).", "G₀W₀ of a doped supercell in our DFT code (48 atoms): 140 s on 16 vCPUs (Intel Xeon)."]}